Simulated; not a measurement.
{"formula": "LaMgAu2Ga2", "space_group": "P-3m1", "property": "relaxed structure and formation energy", "method": {"name": "r²SCAN", "program": "our DFT code", "known_error": "On alloys and other crystals with few anions or none in our tests, it missed measured formation enthalpies by 0.05 eV per atom and volumes by 1.5% on average. Its competing phases and elements may have used any of our builds. Put on one zero, their energies agreed within 0.13 meV per atom in nine of ten, but about one magnetic run in fifty ended in another state."}, "notes": ["A learned potential took the relaxation's first steps, and DFT finished it. No distortion of lower symmetry was looked for, except any that an order of spins or orbitals brings, so the crystal may be unstable against one.", "The values with spin–orbit coupling rest on a further run, with no atom moved. All the others leave it out. In our tests on six compounds, our DFT code and VASP differed by 0.01 eV per atom on average in the coupling's effect on the formation energy.", "The hull is built from a list of measured and predicted phases of these elements, in the same method. Most of those were relaxed by a learned potential and then loosely by DFT, which in a few left the potential's cell as it was.", "In our tests the cohesive energies of 22 transition metals missed by 0.4 eV per atom on average, and a compound carries its elements' errors in proportion.", "The states at the Fermi level are averaged over about 0.1 eV.", "The formation energy is relative to double hcp La, hcp Mg, fcc Au and α-Ga.", "Our list of phases has no other structure of this formula, so none was compared."], "values": {"formation_energy_eV_per_atom": -0.71, "energy_above_hull_meV_per_atom": 24, "cohesive_energy_eV_per_atom": 3.74, "band_gap_eV": 0.0, "states_at_fermi_level_per_eV_per_atom": 0.47, "unenhanced_sommerfeld_coefficient_mJ_per_K2_per_mol_of_atoms": 1.1, "density_g_per_cm3": 9.29, "volume_Å3_per_atom": 20.76, "magnetic_order": "none", "formation_energy_with_spin_orbit_eV_per_atom": -0.733, "band_gap_with_spin_orbit_eV": 0.0, "states_at_fermi_level_with_spin_orbit_per_eV_per_atom": 0.46, "dimensions_of_bonding": 3, "is_polar": false, "nearest_neighbours_Å": {"Au–Ga": 2.57, "Mg–Au": 2.93, "La–Ga": 3.32}, "neighbours": {"La": "6 Ga at 3.32 Å, 6 Au at 3.40 Å and 2 Mg at 3.63 Å", "Mg": "6 Au at 2.93 Å, 6 Ga at 2.99 Å and 2 La at 3.63 Å", "Au": "4 Ga (3 at 2.57 and 1 at 2.93 Å), 3 Mg at 2.93 Å and 3 La at 3.40 Å", "Ga": "4 Au (3 at 2.57 and 1 at 2.93 Å), 3 Mg at 2.99 Å and 3 La at 3.32 Å"}, "shortest_distances_of_other_pairs_Å": {"Au–Au": 3.8, "Ga–Ga": 4.0}, "lowest_mixture_of_other_formulas": [{"formula": "La2Au3Ga5", "space_group": "Ibam", "share_of_atoms": 0.417, "formation_energy_eV_per_atom": -0.757, "structure_is_from": "Alexandria"}, {"formula": "MgAu", "space_group": "Pm-3m", "share_of_atoms": 0.333, "formation_energy_eV_per_atom": -0.61, "structure_is_from": "the Materials Project"}, {"formula": "LaGa2", "space_group": "P6/mmm", "share_of_atoms": 0.125, "formation_energy_eV_per_atom": -0.819, "structure_is_from": "the Materials Project"}, {"formula": "LaAuGa", "space_group": "Imm2", "share_of_atoms": 0.125, "formation_energy_eV_per_atom": -0.905, "structure_is_from": "Alexandria"}], "energy_above_that_mixture_meV_per_atom": 24}, "structure": {"cell": {"a": 4.454, "c": 7.251}, "sites": [["La", "1a", 0, 0, 0], ["Mg", "1b", 0, 0, 0.5], ["Au", "2d", "1/3", "2/3", 0.307], ["Ga", "2d", "1/3", "2/3", 0.7109]], "relaxed_in": "r²SCAN", "before_relaxation": {"source": "a calculated one from the Alexandria database", "space_group": "P-3m1", "cell": {"a": 4.491, "c": 7.283}, "sites": [["La", "1a", 0, 0, 0], ["Mg", "1b", 0, 0, 0.5], ["Au", "2d", "1/3", "2/3", 0.3061], ["Ga", "2d", "1/3", "2/3", 0.719]]}}, "notes_on_the_results": {"notes": ["No lower state came from starting with parallel or opposed spins."]}, "run_times": {"relaxation_and_ground_state": ["The learned potential PET-MAD, first guess at the structure, which DFT may not use (6 atoms): 15 s on 4 vCPUs (AMD EPYC).", "Our DFT code, r²SCAN single point, 7 runs: from 9 s (6 atoms, 100 k-points, spin-polarised) to 15 s (12 atoms, 144 k-points, spin-polarised, light settings) on 4 vCPUs (AMD EPYC), summing to 79 s.", "Our DFT code, r²SCAN single point, 2 runs (12 atoms, 144 k-points, spin-polarised, light settings): 11 to 12 s each on 16 vCPUs (AMD EPYC).", "Our DFT code, r²SCAN relaxation (6 atoms, 375 k-points, 5 steps): 15 s on 4 vCPUs (AMD EPYC).", "Our DFT code, r²SCAN single point with band energies (6 atoms, 450 k-points, bands at 237 k-points): 20 s on 4 vCPUs (AMD EPYC).", "Our DFT code, r²SCAN single point with density of states (6 atoms, 196 k-points, 1,568-point k-mesh for the density of states): 12 s on 4 vCPUs (AMD EPYC).", "Our DFT code, r²SCAN+SOC single point with density of states (6 atoms, 196 k-points, 1,568-point k-mesh for the density of states): 17 s on 16 vCPUs (AMD EPYC).", "Together these used 20 vCPU-minutes."]}}